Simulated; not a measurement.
{"formula": "BaLaAgO3", "space_group": "P2_1/m", "property": "orbital make-up of the electronic states", "method": {"name": "r²SCAN, with Löwdin's projections of the states", "program": "our DFT code", "known_error": "In our tests on 61 crystals, our DFT code and VASP agreed within 0.05 eV on a centre and 1 point on a share nine times in ten, but another choice of orbitals often changes a share by 10 to 60% of itself, and typically moves a centre by 0.1 eV, or by 0.3 for an early metal's d and 0.7 for a metal's p."}, "notes": ["Our DFT code projects the states on free atoms' orbitals, made orthogonal by Löwdin's method, and our own script averages over energy, so counts and shares are approximate.", "A shell's centre is the mean energy of the middle 80% of its filled states, over all its element's atoms, and its marks are the means around their 10% and 90% points. Its count includes its share of the bonds, so a formally empty shell has one too.", "What a shell has below the lowest energy that is counted, as in the 2s bands of N, O and F, is left out, so its count can be short.", "Energies are from the valence-band top, and states are counted down to −12 eV, or −17 for Ba 5p. A shell may have gaps between its marks, so its centre is a mean and needn't be a level. Weight in a distant band can pull a mark far out, and the centre too.", "The shares of the highest filled and the lowest empty state are means over any states that are degenerate with them. Those within 0.3 eV can differ, since a flatter band nearby can outweigh that state.", "The empty d shell of Ba is projected on for the shares, and not for the counts.", "The d shells of Ba and La are wide enough to take in part of the neighbours' states, so their weight in the filled states can be too high.", "The f shell of La is empty in the free atom, so its count is mixed in from other states, and its weight in the filled states depends much on the projection.", "r²SCAN puts the empty f levels of La too low, so their share of the lowest empty states can be too high.", "These states are calculated without spin–orbit coupling, which would split Ba 5p.", "The remaining notes are on the crystal's structure and ground state.", "r²SCAN puts Cu's and Ag's filled d levels too high, so such a compound's gap is typically 0.8 to 1.5 eV too narrow, and can close."], "caution": "Some of these results are doubtful; see the notes after them.", "values": {"filled_shells": {"Ag 4d": {"electrons_per_atom": 9.7, "centre_eV": -2.57, "lower_mark_eV": -3.8, "upper_mark_eV": -0.6}, "Ba 5p": {"electrons_per_atom": 5.9, "centre_eV": -10.84, "lower_mark_eV": -11.2, "upper_mark_eV": -9.8}, "La 5d": {"electrons_per_atom": 1.2, "centre_eV": -1.81, "lower_mark_eV": -3.6, "upper_mark_eV": -0.7}, "La 4f": {"electrons_per_atom": 0.2, "centre_eV": -0.89, "lower_mark_eV": -2.7, "upper_mark_eV": -0.2}, "O 2p": {"electrons_per_atom": 5.0, "centre_eV": -1.42, "lower_mark_eV": -3.5, "upper_mark_eV": -0.3}}, "shares_within_0.3_eV_of_the_valence_band_top_percent": {"O 2p": 65, "Ag 4d": 22, "Ba 5d": 2, "La 4f": 2, "La 5d": 1, "the rest": 8}, "shares_within_0.3_eV_of_the_conduction_band_bottom_percent": {"Ba 5d": 26, "O 2p": 13, "La 5d": 8, "Ag 4d": 6, "La 4f": 3, "the rest": 45}, "shares_of_the_highest_filled_state_percent": {"O 2p": 70, "Ag 4d": 18, "La 4f": 2, "Ba 5d": 1, "La 5d": 1, "the rest": 8}, "shares_of_the_lowest_empty_state_percent": {"Ba 5d": 21, "O 2p": 13, "Ag 4d": 8, "La 5d": 3, "La 4f": 1, "the rest": 53}}, "structure": {"cell": {"a": 7, "b": 3.85, "c": 9.408, "beta": 104.71}, "sites": [["Ag", "2e", 0.2066, 0.25, 0.0036], ["Ba", "2e", 0.4658, 0.25, 0.6853], ["La", "2e", 0.0314, 0.25, 0.3339], ["O", "2e", 0.151, 0.25, 0.7802], ["O", "2e", 0.299, 0.25, 0.2274], ["O", "2e", 0.799, 0.25, 0.5005]], "relaxed_in": "r²SCAN", "starting_structure": "a calculated one from the Alexandria database"}, "ground_state": {"method": "r²SCAN", "program": "our DFT code", "energy_above_hull_meV_per_atom": 47, "magnetic_order": "none"}, "notes_on_the_results": {"notes": ["The highest energy at which Ba 5p holds most of the states is −10.40 eV, and the next band begins 5.90 eV above that.", "The rest of the states lies in shells that aren't named, such as most elements' outer s, or in no orbital, as between the atoms. At the conduction-band bottom it is so large that the named shells are a poor description. Most metals' empty p shells aren't projected on, so their neighbours' counts and shares take in part of that weight."]}, "run_times": {"this_property": ["Our DFT code, r²SCAN single point with density of states, 2 runs (12 atoms, 84 k-points, 720-point k-mesh for the density of states): 29 to 33 s each on 16 vCPUs (AMD EPYC).", "Of these, the runs added for the analysis of the shells (methods run: r²SCAN) used 8.8 vCPU-minutes.", "Of these, the runs added for the analysis of the band edges (methods run: r²SCAN) used 7.7 vCPU-minutes.", "A calculation may also rest on runs that weren't added for it."]}}